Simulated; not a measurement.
{"formula": "La13Gd3O24", "space_group": "C2", "property": "Mössbauer parameters", "of": {"nucleus": "155Gd"}, "method": {"name": "r²SCAN", "program": "dft", "known_error": "In our tests its isomer shifts missed 17 measured ones by 0.02 mm/s on average, of a range of 0.7."}, "notes": ["The parameters are for atoms at rest. Velocities are for the γ ray of 86.5 keV. The coupling is eQVzz, for the ground level's tabulated quadrupole moment Q of +1270 mb (Stone, IAEA, INDC(NDS)-0833, 2021). A site's number counts its element's sites in the structure's order.", "The isomer shift is against a source in SmPd₃, from the density at the nucleus by a straight line that is fitted to the measured shifts of 17 sites. Thirteen of those sites are in closely related silicides, and none is in an oxide. In our tests on three metals, Vzz was 0.4 to 1.6 times the measured one.", "Spin–orbit coupling is left out, which can move the gradients at and beside Gd. In our tests it moved some heavy elements' by next to nothing, and Bi's in Bi₂Se₃ by over half.", "The gradients are those of the magnetic state, whose order, uneven filling of the orbitals or slight distortion can give a site a gradient or an asymmetry that the structure's symmetry forbids.", "The remaining notes are on the crystal's structure and ground state.", "The gap in r²SCAN is typically 20 to 30% too narrow, by our tests.", "r²SCAN can choose the wrong magnetic order, or give one to a crystal that really has none."], "caution": "The crystal's structure or ground state is in some doubt; see the notes after the results.", "values": {"sites": {"Gd1": {"isomer_shift_mm_per_s": 0.52, "quadrupole_coupling_mm_per_s": -5.66, "Vzz_1e21_V_per_m2": -12.9, "asymmetry": 0.31, "Vzz_axis": "at 46° to its shortest bond (to O)"}, "Gd2": {"isomer_shift_mm_per_s": 0.52, "quadrupole_coupling_mm_per_s": -3.78, "Vzz_1e21_V_per_m2": -8.58, "asymmetry": 0.2, "Vzz_axis": "at 79° to its shortest bond (to O)"}}, "mean_isomer_shift_mm_per_s": 0.52}, "structure": {"cell": {"a": 15.914, "b": 11.255, "c": 11.277, "beta": 134.92}, "sites": [["La", "2a", 0, 0, 0], ["La", "2a", 0, 0.4972, 0], ["La", "2b", 0, 0.0515, 0.5], ["La", "4c", 0.0045, 0.7734, 0.7559], ["La", "4c", 0.0058, 0.2796, 0.7512], ["La", "4c", 0.2204, 0.5272, 0.4723], ["La", "4c", 0.2484, 0.2778, 0.7216], ["La", "4c", 0.2492, 0.7745, 0.779], ["Gd", "2b", 0, 0.5575, 0.5], ["Gd", "4c", 0.2199, 0.0256, 0.9707], ["O", "4c", 0.0974, 0.4093, 0.4926], ["O", "4c", 0.1025, 0.6477, 0.2123], ["O", "4c", 0.1031, 0.1473, 0.9883], ["O", "4c", 0.1031, 0.9046, 0.7172], ["O", "4c", 0.1271, 0.1387, 0.4789], ["O", "4c", 0.1279, 0.9152, 0.276], ["O", "4c", 0.1305, 0.6265, 0.7777], ["O", "4c", 0.1327, 0.6741, 0.5146], ["O", "4c", 0.1338, 0.4204, 0.983], ["O", "4c", 0.1382, 0.3761, 0.2618], ["O", "4c", 0.1443, 0.8831, 0.02], ["O", "4c", 0.1459, 0.1674, 0.7699]], "relaxed_in": "r²SCAN", "starting_structure": "a guess, made by putting other elements into another crystal's structure, and relaxing or resizing it with learned potentials"}, "ground_state": {"method": "r²SCAN", "program": "dft", "energy_above_hull_meV_per_atom": 10, "magnetic_order": "ferrimagnetic", "kind_of_order_is_decided_in_this_method": false}, "notes_on_the_results": {"notes": ["No hyperfine field is given, since in our tests at Eu and Gd its contact part was 3 to 8 times the whole measured field.", "The remaining notes are on the crystal's structure and ground state.", "The magnetic order is undecided, since the lowest states are too close to rank with confidence."]}, "run_times": {"this_property": ["r²SCAN single point with electric field gradients (40 atoms, 72 k-points, spin-polarised): 2.4 min on 16 vCPUs (AMD EPYC)."]}}